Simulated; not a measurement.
{"solid": "Pt2Si3", "about": "A crystal that was tested as a rival to conductors in their atomic layer deposition. It may be unstable, or no solid at these temperatures. It was relaxed from a database's structure, with no shaking. No other forms were searched, so this needn't be the lowest or the usual one.", "method": "Plane-wave PAW DFT, with no Hubbard U or spin–orbit coupling. rev-vdW-DF2 made the structures, and the other functionals are single points on those. Each energy had a search for lower electronic states, and is extrapolated to no smearing. optB88-vdW is close kin to rev-vdW-DF2, so their agreement shows little, and RPBE has no dispersion, which leaves layered and molecular crystals strained or unbound. Every functional's thermal terms come from rev-vdW-DF2's harmonic phonons (by phonopy), at a fixed volume, with no electronic, magnetic or configurational entropy. Melting, sublimation and other changes of phase are ignored.", "lab_check": "Against 26 measured enthalpies of formation of silicides and aluminides, the mean absolute error was 0.032 eV an atom (5.9% of the mean size) in rev-vdW-DF2, 0.046 (8.6%) in r²SCAN+rVV10, 0.049 (9.1%) in optB88-vdW and 0.026 (4.8%) in RPBE. In rev-vdW-DF2, 226 differences between them of over 0.1 eV an atom (0.29 on average) were 15% off, and 100% had the right sign. So rev-vdW-DF2 met our pass mark (0.07 eV an atom and 15%, with differences under 50% off and 85% right in sign). Other solids weren't checked.", "formation_in_eV_an_atom": {"from": "solid Pt and solid Si", "static_energy": {"rev-vdW-DF2": -0.48, "r²SCAN+rVV10": -0.522, "optB88-vdW": -0.429, "RPBE": -0.498}, "agreement_on_that": "The methods agree on the sign, and range over 0.09 eV an atom, or 19% of their mean.", "enthalpy_at_298_K": {"rev-vdW-DF2": -0.483, "r²SCAN+rVV10": -0.526, "optB88-vdW": -0.432, "RPBE": -0.501}, "free_energy_at_200_°C": {"rev-vdW-DF2": -0.5, "r²SCAN+rVV10": -0.542, "optB88-vdW": -0.449, "RPBE": -0.518}, "free_energy_at_300_°C": {"rev-vdW-DF2": -0.504, "r²SCAN+rVV10": -0.546, "optB88-vdW": -0.453, "RPBE": -0.522}, "free_energy_at_400_°C": {"rev-vdW-DF2": -0.508, "r²SCAN+rVV10": -0.55, "optB88-vdW": -0.457, "RPBE": -0.526}}, "in_rev-vdW-DF2": {"space_group": "P6_3/mmc (194)", "volume_in_Å³_an_atom": 16.21, "shortest_distances_in_Å": {"Pt–Pt": 2.732, "Pt–Si": 2.431, "Si–Si": 2.769}, "structure": {"cell": {"a_Å": 3.934, "b_Å": 3.934, "c_Å": 12.093, "alpha": 90.0, "beta": 90.0, "gamma": 120.0}, "fractional_positions": "Si 0.3333 0.6667 0.5655; Si 0.6667 0.3333 0.0655; Si 0.6667 0.3333 0.4345; Si 0.3333 0.6667 0.9345; Si 0.0000 0.0000 0.2500; Si 0.0000 0.0000 0.7500; Pt 0.3333 0.6667 0.3630; Pt 0.6667 0.3333 0.8630; Pt 0.6667 0.3333 0.6370; Pt 0.3333 0.6667 0.1370"}, "phonons": {"atoms_in_the_supercell": 70, "highest_in_cm⁻¹_with_no_LO–TO_splitting": 391, "zero_point_energy_in_eV_an_atom": 0.038, "entropy_at_298_K_in_J/K_a_mole_of_formula_units": 159.5}}, "doubts": ["Some of these results are doubtful; see the notes after them."], "notes_on_the_results": {"doubts": ["1.4% of its modes are imaginary, down to 27i cm⁻¹, so either this structure would distort or the supercell or its k-mesh is too small. They count as 50 cm⁻¹, which makes its entropy doubtful."]}, "run_times": ["rev-vdW-DF2 relaxation of a crystal (10 atoms): 8 s on 16 vCPUs (AMD EPYC).", "rev-vdW-DF2 single point, with a search for lower electronic states (10 atoms): 19 s on 16 vCPUs (AMD EPYC).", "r²SCAN+rVV10 single point, with a search for lower electronic states (10 atoms): 25 s on 16 vCPUs (AMD EPYC).", "optB88-vdW single point, with a search for lower electronic states (10 atoms): 12 s on 16 vCPUs (AMD EPYC).", "RPBE single point, with a search for lower electronic states (10 atoms): 10 s on 16 vCPUs (AMD EPYC).", "rev-vdW-DF2 forces for phonopy's finite displacements, in the DFT code (70 atoms): 100 s on 16 vCPUs (AMD EPYC)."]}